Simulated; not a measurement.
{"formula": "KHg2F8", "space_group": "P-1", "property": "band gap", "method": {"name": "HSE06, without phonons or spin–orbit coupling", "program": "dft", "known_error": "In our tests HSE06 left no gap in two magnets that are measured to have one of about 1 eV or more."}, "notes": ["The calculation keeps the crystal's symmetry, so it could miss a gap that needs orbitals or charges to order, or atoms to pair.", "The remaining notes are on the crystal's structure and ground state.", "Without a U, r²SCAN can turn an insulating oxide or halide with moments into a metal.", "r²SCAN can give a metal moments that are too large, or that the real one lacks, and can choose the wrong order."], "values": {"band_gap_eV": 0.0, "sizes_of_the_largest_moments_within_atomic_spheres_μB": {"Hg": 0.18, "F": 0.1}}, "structure": {"cell": {"a": 4.347, "b": 6.549, "c": 6.629, "alpha": 62.14, "beta": 86.9, "gamma": 83.48}, "sites": [["K", "1a", 0, 0, 0], ["Hg", "2i", 0.4232, 0.3322, 0.3118], ["F", "2i", 0.0575, 0.2731, 0.5127], ["F", "2i", 0.2123, 0.6206, 0.895], ["F", "2i", 0.3939, 0.0393, 0.2921], ["F", "2i", 0.4443, 0.6501, 0.2758]], "relaxed_in": "r²SCAN", "starting_structure": "a guess, made by putting other elements into another crystal's structure, and relaxing or resizing it with learned potentials"}, "ground_state": {"method": "r²SCAN", "program": "dft", "energy_above_hull_meV_per_atom": 7, "band_gap_eV": 0.0, "band_gap_with_spin_orbit_eV": 0.0, "magnetic_order": "antiferromagnetic"}, "notes_on_the_results": {"notes": ["The remaining notes are on the crystal's structure and ground state.", "The crystal's relaxation began in space group P1 with 11 atoms in the primitive cell, and ended within 0.03 Å of the higher symmetry of space group P-1.", "The ground state's Fermi level lies about 0.3 eV above a gap of about 1.1 eV, with 2 electrons between them for every 22 atoms."]}, "run_times": {"this_property": ["HSE06 single point with band energies (22 atoms, 48 k-points, bands at 4 k-points, spin-polarised): 95 s on 32 vCPUs (Intel Xeon)."]}}